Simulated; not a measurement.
{"formula": "TaRu2Te6", "space_group": "C2/m", "property": "a calculation that gave no result", "of": {"calculation": "the spins' linear response", "settings": {"transition": "Curie", "functional": "r2SCAN"}}, "method": {"name": "the spins' linear response, for the crystal as relaxed in r²SCAN+rVV10", "program": "dft"}, "caution": "The crystal's structure or ground state is in some doubt; see the notes after the results.", "structure": {"cell": {"a": 14.239, "b": 3.756, "c": 10.38, "beta": 122.48}, "sites": [["Ru", "4i", 0.3598, 0, 0.7076], ["Ta", "2a", 0, 0, 0], ["Te", "4i", 0.0013, 0, 0.2689], ["Te", "4i", 0.3001, 0, 0.4106], ["Te", "4i", 0.3305, 0, 0.9314]], "relaxed_in": "r²SCAN+rVV10", "starting_structure": "a calculated one from the Open Quantum Materials Database"}, "ground_state": {"method": "r²SCAN+rVV10", "program": "dft", "energy_above_hull_meV_per_atom": 125, "magnetic_order": "ferromagnetic", "kind_of_order_is_decided_in_this_method": false}, "notes_on_the_results": {"notes": ["The calculation in r²SCAN gave no ordering temperature. In this calculation the moments die, so there is nothing to couple.", "The remaining notes are on the crystal's structure and ground state.", "The magnetic order is undecided, since the lowest states are too close to rank with confidence. DFT often gives a metal weak moments that the real one lacks, so this one's may not be real."]}, "run_times": {"this_calculation": ["r²SCAN single point (9 atoms, 81 k-points, spin-polarised, light settings): 23 s on 4 vCPUs (Intel Xeon)."]}}